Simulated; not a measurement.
{"formula": "NaCeVF6", "space_group": "P-31c", "property": "band gap", "method": {"name": "HSE06, without phonons or spin–orbit coupling", "program": "dft", "known_error": "In our tests on 44 magnetic insulators of 3d metals, HSE06 missed the measured gap, mostly an edge of absorption, by 0.7 eV on average, and was usually too wide."}, "notes": ["Excitations within a partly filled d shell can absorb light far below this gap.", "The remaining notes are on the crystal's structure and ground state.", "r²SCAN+U can choose the wrong magnetic order, or give one to a crystal that really has none."], "caution": "The crystal's structure or ground state is in some doubt; see the notes after the results.", "structure": {"cell": {"a": 5.869, "c": 8.825}, "sites": [["Na", "2b", 0, 0, 0], ["Ce", "2c", "1/3", "2/3", 0.25], ["V", "2d", "2/3", "1/3", 0.25], ["F", "12i", 0.0314, 0.3611, 0.6281]], "relaxed_in": "r²SCAN+U (U = 1 eV on Ce and 1 eV on V)", "starting_structure": "a calculated one from the Alexandria database"}, "values": {"band_gap_eV": 3.69, "gap_type": "indirect, but nearly direct", "valence_top_at": "L", "conduction_bottom_at": "Γ", "least_direct_gap_eV": 3.72, "least_direct_gap_at": "Γ", "sizes_of_the_largest_moments_within_atomic_spheres_μB": {"V": 2.26, "Ce": 0.94}}, "ground_state": {"method": "r²SCAN+U", "program": "dft", "energy_above_hull_meV_per_atom": 113, "band_gap_eV": 1.82, "magnetic_order": "antiferromagnetic", "kind_of_order_is_decided_in_this_method": false}, "notes_on_the_results": {"notes": ["The remaining notes are on the crystal's structure and ground state.", "The magnetic order is undecided, since the lowest states are too close to rank with confidence."]}, "run_times": {"this_property": ["HSE06 single point with band energies (18 atoms, 24 k-points, bands at 2 k-points, spin-polarised): 3.1 min on 16 vCPUs (Intel Xeon)."]}}